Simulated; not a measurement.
{"formula": "EuGdV2O8", "space_group": "I-4m2", "property": "band gap", "method": {"name": "HSE06, without phonons or spin–orbit coupling", "program": "dft", "known_error": "We have no test on trivalent europium, whose empty 4f level may set the gap, and in our tests on three chalcogenides of divalent europium, whose gaps start from 4f levels, HSE06 was 1 to 1.5 eV narrower than the measured gap."}, "notes": ["Whether the gap is direct is judged in the zone of the magnetic cell, which is twice as large as the crystal's primitive cell and folds its bands.", "HSE06 with spin–orbit coupling isn't set up here for magnets.", "Spin–orbit coupling, which is left out, splits a partly filled f shell, and may change this gap markedly.", "The remaining notes are on the crystal's structure and ground state.", "r²SCAN puts Eu's filled 4f levels too high, which narrows the gap of a compound of divalent Eu or closes it, and its volume can be 5% too small. It also binds trivalent Eu too weakly, by about 0.6 eV for each Eu atom beyond its usual error, in our test against measurement.", "r²SCAN can choose the wrong magnetic order, or give one to a crystal that really has none."], "caution": "The crystal's structure or ground state is in some doubt; see the notes after the results.", "structure": {"cell": {"a": 7.226, "c": 6.356}, "sites": [["Eu", "2a", 0, 0, 0], ["Gd", "2c", 0, 0.5, 0.25], ["V", "2b", 0, 0, 0.5], ["V", "2d", 0, 0.5, 0.75], ["O", "8i", 0.1827, 0, 0.6705], ["O", "8i", 0.3183, 0, 0.078]], "relaxed_in": "r²SCAN", "starting_structure": "a guess, made by putting other elements into another crystal's structure, and relaxing or resizing it with learned potentials"}, "values": {"band_gap_eV": 3.46, "gap_type": "direct", "least_direct_gap_eV": 3.46, "band_gap_with_spin_orbit_eV": null}, "ground_state": {"method": "r²SCAN", "program": "dft", "energy_above_hull_meV_per_atom": 3, "band_gap_eV": 0.69, "magnetic_order": "ferrimagnetic"}, "notes_on_the_results": {"notes": ["Both edges belong to the spin of the negative moments.", "The remaining notes are on the crystal's structure and ground state.", "Its Eu has a moment of about 6 μB, which marks it as trivalent, or nearly so. The real trivalent ion has no moment in its ground state, since its orbital moment, which is left out here, cancels its spin. r²SCAN also puts its one empty majority-spin 4f level at or just above the Fermi level, which closes any real gap or makes it far too narrow.", "Its opposed Eu and Gd moments are equal, as in an antiferromagnet, and it counts as ferrimagnetic only because the cell that was calculated lacks the symmetry that relates their sites in the structure that is given.", "In its magnetic order, a distortion shifts atoms by up to 0.02 Å, which is averaged out in the structure that is given."]}, "run_times": {"this_property": ["HSE06 single point with band energies (24 atoms, 30 k-points, bands at 7 k-points, spin-polarised): 2.9 min on 16 vCPUs (Intel Xeon)."]}}